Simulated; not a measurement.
{"formula": "Mg2HgCdSe4", "space_group": "I-42m", "property": "second-order optical susceptibility", "method": {"name": "r²SCAN perturbation theory to third order, for the electrons at low frequency with the ions held, on the structure from r²SCAN+rVV10", "program": "Our DFT code, with our own scripts for the figures over directions", "known_error": "In our tests on 17 crystals with gaps over 1.5 eV in r²SCAN, a main entry was typically 15% from the one measured with infrared light and at worst 3 times it, in NaNO₂, and small entries were far rougher."}, "notes": ["The response has local fields but no excitons, and keeps r²SCAN's own gap, which is about 1.5 eV on its k-mesh, though a mesh can miss the band edges.", "d is half of χ⁽²⁾, in Voigt's notation with x, y and z along a, b and c. Symmetry, and Kleinman's at low frequency, gives the entries that aren't listed, and all change sign in the inverted crystal.", "A powder's d is Kurtz and Perry's root mean square over orientations, which ignores phase matching. The largest d is a size, without its sign.", "A direction in square brackets is a lattice vector's.", "The tests that give the known error had no compound of Hg.", "The values leave out spin–orbit coupling.", "The remaining notes are on the crystal's structure and ground state.", "The gap in r²SCAN+rVV10 is typically 20 to 30% too narrow, by our tests.", "With spin–orbit coupling a gap in r²SCAN+rVV10 is usually too narrow, so it needn't be nearer the real one than the gap without."], "structure": {"cell": {"a": 6.047, "c": 11.946}, "sites": [["Mg", "4d", 0, 0.5, 0.25], ["Hg", "2a", 0, 0, 0], ["Cd", "2b", 0, 0, 0.5], ["Se", "8i", 0.2481, 0.2481, 0.3686]], "relaxed_in": "r²SCAN+rVV10", "starting_structure": "a calculated one from the Alexandria database"}, "values": {"powder_d_pm_per_V": 19.1, "largest_d_with_pump_and_harmonic_polarised_alike_pm_per_V": 26.1, "light_polarised_for_that_d": "along [221]", "d_pm_per_V": {"d14": -22.6}, "refractive_indices_for_light_polarised": {"across c": 2.431, "along c": 2.392}, "miller_ratio_pm_per_V": 0.168}, "ground_state": {"method": "r²SCAN+rVV10", "program": "our DFT code", "energy_above_hull_meV_per_atom": 26, "magnetic_order": "none"}, "repeats": [{"of": "the static χ⁽²⁾", "report": ["Static χ⁽²⁾: not repeated. The semilocal gap is under 1.8 eV, which is too narrow for the k-points that we allow in ABINIT."]}], "notes_on_the_results": {"notes": ["Miller's ratio is the powder's d over the cube of the mean linear susceptibility. The run bounds its own numerical error at 0.01 pm/V in an entry of d."]}, "run_times": {"this_property": ["Our DFT code, r²SCAN DFPT Raman tensors and χ⁽²⁾ with their ground state (8 atoms, 4×4×4 k-mesh, 9×9×9 k-mesh for the density and further k-points of its own for the field's response): 4.5 min on 16 vCPUs (AMD EPYC)."]}}